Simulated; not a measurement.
{"formula": "ZrCo2B2", "space_group": "P2_1/m", "property": "Bader charges", "method": {"name": "r²SCAN, with Bader's analysis of the density", "program": "our DFT code", "known_error": "In our tests on over 100 crystals, our DFT code's and VASP's mean charges of an element differed by 0.01 e in the median, and by about 0.3 e at most, in perchlorates, where our DFT code's match a calculation with all the electrons."}, "notes": ["Sites are numbered by element in the order of the structure's list, and are given only where an element's atoms differ by 0.05 e or more.", "A Bader charge is not an oxidation state: in a salt it's usually smaller, and in an alloy it also counts how the atoms share the space.", "Our own script averages the atoms' charges, and gives any maximum of the density on a bond between two like atoms of a non-metal or metalloid to those atoms.", "Electrons between the atoms, as in an electride, count as an atom's unless the density has a maximum there.", "The remaining notes are on the crystal's structure and ground state.", "r²SCAN puts the magnetic metals Cr, Fe and Co too low in energy beside many of their compounds, so one that has been made can seem unstable, most of all where that element is among its competing phases."], "caution": "The crystal's structure or ground state is in some doubt; see the notes after the results.", "structure": {"cell": {"a": 3.695, "b": 3.366, "c": 8.305, "beta": 94.26}, "sites": [["Zr", "2e", 0.2175, 0.25, 0.2507], ["Co", "2e", 0.335, 0.25, 0.9046], ["Co", "2e", 0.7498, 0.25, 0.4969], ["B", "2e", 0.273, 0.25, 0.6385], ["B", "2e", 0.8495, 0.25, 0.9871]], "relaxed_in": "r²SCAN", "starting_structure": "a calculated one from the Alexandria database"}, "values": {"mean_charges_e": {"Zr": 1.79, "Co": -0.31, "B": -0.59}, "charges_of_unlike_sites_e": {"Co1": -0.34, "Co2": -0.28, "B1": -0.73, "B2": -0.45}, "mean_basin_volumes_Å3": {"Zr": 11.8, "Co": 11.0, "B": 8.8}}, "ground_state": {"method": "r²SCAN", "program": "our DFT code", "energy_above_hull_meV_per_atom": 120, "magnetic_order": "none"}, "notes_on_the_results": {"notes": ["The remaining notes are on the crystal's structure and ground state.", "Another structure of this formula, one from OQMD in space group I4/mmm, lies 95 meV per atom below the crystal."]}, "run_times": {"this_property": ["Our DFT code, r²SCAN single point with Bader charges (10 atoms, 840 k-points): 14 s on 16 vCPUs (AMD EPYC)."]}}